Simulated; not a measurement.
{"title": "HF breaking the Si–N back bond of (*N)₃SiF, with H₂O as the proton's relay, on amorphous Si₃N₄ with 4.3 F and 4.3 NH per nm², at site 1", "sort": "cleavage of a back bond", "process": "chemical etching, by neutral molecules or atoms in a vacuum, with no ions, light or solvent", "equation": "(*N)₃SiF + HF(g) + H₂O(g) → (*N)₂SiF₂ + *NH + H₂O(g)", "notation": "A star marks an atom that is bound to the rest of the solid, a dot a dangling bond, and (g) one molecule or atom in the gas.", "surface": "amorphous Si₃N₄ with 4.3 F and 4.3 NH per nm². The values are those of this slab's site 1 alone, and a glass's other sites can differ widely, even with the same formula.", "molecules": ["HF, hydrogen fluoride", "H₂O, water"], "series": [{"series": "A molecule breaks one of a surface atom's bonds (the etchant: HF; the surface: amorphous Si₃N₄ with 4.3 F and 4.3 NH per nm²; the site: 1; the bond: to *N (a back bond); the atom's end groups: F; the atom's bonds to the solid: 3)", "what_changes": "the proton's relay", "here": "H₂O"}, {"series": "A molecule breaks one of a surface atom's bonds (the etchant: HF; the proton's relay: H₂O; the atom's end groups: F; the atom's bonds to the solid: 3; the kind of bond: one to the solid)", "what_changes": "the surface and its site, and where an atom has unlike bonds the one that breaks", "here": "amorphous Si₃N₄ with 4.3 F and 4.3 NH per nm²; site 1; (*N)₃SiF; bond to *N (a back bond)"}, {"series": "A molecule breaks one of a surface atom's bonds (the etchant: HF; the proton's relay: H₂O; the surface: amorphous Si₃N₄ with 4.3 F and 4.3 NH per nm²; the site: 1; the atom's end groups at first: F; the kind of bond: one to the solid; the earlier steps' gas: HF)", "what_changes": "the number of earlier steps on that atom", "here": "0, (*N)₃SiF, bond to *N (a back bond)"}], "method": {"slab": "The slab was cut from a glass that learned NEP potentials quenched from the melt, and that r²SCAN+rVV10 relaxed to zero stress. Its lower part is held, and the cut bonds there are capped with H. The learned PET-MAD-S 1.6 annealed both the glass and the slab's top, and r²SCAN+rVV10 then chose among several forms. For this record DFT relaxed all but the 39 held atoms of the slab's 95 (Si₃₁N₄₁H₁₈F₅), in a periodic cell of 10.73 by 10.87 Å at 87° (1.16 nm²) that is 25 Å high. The cell's sides and the held atoms' places were set beforehand, with our DFT code, another plane-wave PAW code.", "dft": "Plane-wave PAW DFT in VASP 6.6.1, with a cutoff of 500 eV, the Γ point alone, Gaussian smearing of 0.01 eV and a dipole correction. Each gas is one molecule in a box, at the same cutoff. The PAW datasets are VASP's F_GW_new, H_GW, N_GW_new, O_GW_new and Si, whose projectors are applied in real space on slabs. Structures were converged on r²SCAN+rVV10's own forces, to 0.03 eV/Å unless a doubt says otherwise, by our optimiser, in which a learned potential only chooses the next point. Each energy is then a single point from a fresh start, with its total moment held at a whole number. Where a closed shell on a slab had orbitals that polarise easily, or a narrow gap, a start with opposed moments was tried too, and a triplet if that won, if the gap was narrow or, in r²SCAN+rVV10, if one atom had filled and empty levels close together. A molecule with a small gap was tried at other total moments. Other methods began from r²SCAN+rVV10's moments, and on a slab kept an open shell's total. The lowest state is given, and that search can miss a lower one. The values in HSE06-D3(BJ), rev-vdW-DF2 and RPBE are such single points on r²SCAN+rVV10's structures, and not those methods' own minima or saddles. RPBE has no dispersion term, so can put a state that dispersion binds, as it does a large adsorbed molecule, far too high. Short launches in RPBE start each run, seed its spins, and print the charges of r²SCAN+rVV10's orbitals, which they then hold still. Their energies and forces, of which VASP can warn, aren't used. HSE06's exact exchange is on VASP's coarser grid (PRECFOCK = Fast), which by an estimate puts about 1% of such cases off by 0.02 to 0.05 eV, or over 10% of a small value.", "search": "Paths were searched with the potential PET-MAD (PET-MAD-S 1.6, learned from r²SCAN without spin), with D3(BJ) added. From 3 choices of reacting atoms it relaxed 179 poses with the bonds half made, tried to climb from 26 of them to saddles, and drove the bonds from 16 other starts, and found 40 paths, repeats included. 6 of the lowest paths were then tried in DFT. Each saddle has a negative curvature in DFT, and was followed down on both sides. A lower path, or another reaction altogether, may exist. Any barrier between the gas and the path's start wasn't searched for in DFT. Beside those counts, a second search from 40 new starts, with another learned potential, offered DFT two further paths. The lowest product was also sought by a second search, from new starts. Adsorbed forms were then sought again, by 236 relaxations on PET-MAD, this time also keeping those in which a proton passes to a base. DFT relaxed none of the new forms. DFT also relaxed an adsorbed form that an earlier search had met on this surface, for this step or another. That gave the adsorbed complex. ", "zero_point_terms": "They are harmonic, from the vibrations of 14 atoms at and around the reacting bonds, with all the others held. DFT's are from central differences of 0.03 Å, which soften the turning of an X–H, so that a free H₂'s or HF's reads up to about 200i cm⁻¹. "}, "known_errors": ["Where 17 saddles from the same search were set against experiments, mostly for small molecules on silicon and metals, r²SCAN+rVV10's energy from the gas was off by 0.38 eV on average (70% of their mean size), and too low in 16. Against seven measured activation energies of eliminations from silanes, halodisilanes and germanes in the gas, r²SCAN+rVV10 with zero-point terms was off by 0.18 eV on average (8%), and missed our mark on the changes between like reactions (0.28 eV off, or about 100% of their mean size). On those molecules ωB97M-V (7%) and CCSD(T) (5%) met our marks. The highest step of one atom's removal didn't predict the measured activation energies of eight whole etches of Si and SiO₂, and missed our mark. Three of those, all by halogens or their atoms, had a stage for which no path to a stable product was found, and the other five were off by 0.8 eV on average (about 80%). These checks, and any counts of repeated searches, are from calculations in our DFT code, another code. The quickest 26 of 28 steps that were searched afresh in both codes had the same sort of outcome, though in one a search found only a part of the path. Their r²SCAN+rVV10 barriers and other energies differed by a mean 0.018 eV (under 2%), and by at most 0.05 eV but for two reaction energies (0.13 and 0.28 eV), whose searches probably found different products. The other 2 weren't compared.", "In a random 44 steps with a whole barrier, a harder search from another seed moved that by a mean 0.04 eV (3%), and lowered no highest saddle by over 0.05 eV, but in two it found only a barrier 0.3 or 0.5 eV (5 or 48%) higher. Of eight with a partial or stray path, it lowered one by 1.05 eV (75% of those barriers' mean). Of 11 with no barrier, it gave a saddle in one. ", "Energies are electronic ones, extrapolated to no smearing, with no zero-point, thermal or entropy terms and no spin–orbit coupling. They hold for this slab and coverage, and the slab's size wasn't varied for this case.", "A lower adsorbed form may still lie nearby. "], "doubts": ["This is one patch of 1.2 nm² of one glass, whose sites differ from each other and from other patches'. Its top has tetrahedra that share an edge, which may be unusually reactive."], "reacting_bonds": {"mechanism_searched": "The reacting Si atom gains F, and the N atom from which it parts gains H. The proton goes by way of H₂O, which takes it and gives up one of its own.", "site_and_mechanism": "by a relay", "bonds_to_form": ["Si71–F96", "O98–H97", "N58–H99"], "bonds_to_break": ["F96–H97", "O98–H99", "Si71–N58"]}, "outcome": "Three saddles were found on the path. On the way other bonds change, and later change back (in intermediate 1, N68–H99 formed; in intermediate 2, Si46–N58 formed). A proton is held on the way by the surface's own N, so the surface helps this path as a base or a relay would. The relay gives its proton to a neighbouring NH, which delivers it after the bond has parted. ", "values": [{"quantity": "barrier", "definition": "The energy of saddle 1 less that of the adsorbed complex. It's the path's largest rise from a minimum to a later saddle. The path itself starts 0.15 eV above the latter, and no barrier between those two was calculated.", "eV": {"r²SCAN+rVV10": 0.97, "HSE06-D3(BJ)": 1.11, "rev-vdW-DF2": 1.01, "RPBE": 1.24}, "agreement": "The slab's 3 methods with dispersion span 0.14 eV, or 14% of r²SCAN+rVV10's value.", "zero_point_term_to_add_eV": {"r²SCAN+rVV10": -0.01}}, {"quantity": "saddle's energy from the gas", "definition": "The energy of saddle 1 less that of the reactants apart. It's negative where the saddle lies below the gas's level.", "eV": {"r²SCAN+rVV10": -0.38, "HSE06-D3(BJ)": -0.16, "rev-vdW-DF2": -0.25, "RPBE": 0.54}, "agreement": "The slab's 3 methods with dispersion agree on the sign, and span 0.22 eV, or 58% of r²SCAN+rVV10's value. RPBE, without dispersion, has the opposite sign to r²SCAN+rVV10.", "zero_point_term_to_add_eV": {"r²SCAN+rVV10": 0.19}}, {"quantity": "reverse barrier", "definition": "The energy of saddle 1 less that of the path's end. It's the largest such rise on the way back from the path's end.", "eV": {"r²SCAN+rVV10": 2.34, "HSE06-D3(BJ)": 2.36, "rev-vdW-DF2": 2.15, "RPBE": 2.28}, "agreement": "The slab's 3 methods with dispersion span 0.21 eV, or 9% of r²SCAN+rVV10's value.", "zero_point_term_to_add_eV": {"r²SCAN+rVV10": -0.05}}, {"quantity": "adsorption energy", "definition": "The energy of the adsorbed complex less that of the reactants apart. It's negative where the gas binds, before it reacts. Only places near the reacting sites were searched.", "eV": {"r²SCAN+rVV10": -1.34, "HSE06-D3(BJ)": -1.27, "rev-vdW-DF2": -1.26, "RPBE": -0.7}, "agreement": "The slab's 3 methods with dispersion agree on the sign, and span 0.08 eV, or 6% of r²SCAN+rVV10's value. RPBE, without dispersion, has the same sign as r²SCAN+rVV10.", "zero_point_term_to_add_eV": {"r²SCAN+rVV10": 0.2}}, {"quantity": "reaction energy", "definition": "The energy of the products apart less that of the reactants apart. It's negative where the step releases energy. The surface after was relaxed from this path's end, and may not be in its lowest form.", "eV": {"r²SCAN+rVV10": -2.05, "HSE06-D3(BJ)": -1.9, "rev-vdW-DF2": -1.81, "RPBE": -1.57}, "agreement": "The slab's 3 methods with dispersion agree on the sign, and span 0.24 eV, or 12% of r²SCAN+rVV10's value. RPBE, without dispersion, has the same sign as r²SCAN+rVV10.", "zero_point_term_to_add_eV": {"r²SCAN+rVV10": 0.14}}, {"quantity": "reaction energy before anything leaves", "definition": "The energy of the path's end less that of the reactants apart.", "eV": {"r²SCAN+rVV10": -2.71, "HSE06-D3(BJ)": -2.53, "rev-vdW-DF2": -2.4, "RPBE": -1.73}, "agreement": "The slab's 3 methods with dispersion agree on the sign, and span 0.31 eV, or 11% of r²SCAN+rVV10's value. RPBE, without dispersion, has the same sign as r²SCAN+rVV10.", "zero_point_term_to_add_eV": {"r²SCAN+rVV10": 0.24}}, {"quantity": "desorption energy of what leaves", "definition": "The energy of the products apart less that of the path's end. It includes the surface's relaxation afterwards, and no barrier to it was searched for.", "eV": {"r²SCAN+rVV10": 0.66, "HSE06-D3(BJ)": 0.62, "rev-vdW-DF2": 0.6, "RPBE": 0.17}, "agreement": "The slab's 3 methods with dispersion agree on the sign, and span 0.06 eV, or 9% of r²SCAN+rVV10's value. RPBE, without dispersion, has the same sign as r²SCAN+rVV10.", "zero_point_term_to_add_eV": {"r²SCAN+rVV10": -0.1}}], "rate_constants": {"about": "log₁₀ of rates in s⁻¹ over one saddle at one site, by harmonic transition-state theory. Each takes its method's energies, and r²SCAN+rVV10's quantum vibrations of the atoms that the zero-point terms cover, with those under 50 cm⁻¹ raised to that. The spread is that of the methods with dispersion. It isn't the whole error, since tunnelling, other paths, anharmonic motion and the other atoms' entropy are left out. None is given where a barrier is too low for the theory, or from a molecule that the method binds by under 3kT. They haven't been checked against measurements, and aren't rates of growth or etching.", "tables": [{"of": "From the adsorbed complex over saddle 1. The molecule can desorb instead, so this doesn't rank gases by how readily they react.", "rates": [{"celsius": 25, "log10_per_second": {"r²SCAN+rVV10": -4.1, "HSE06-D3(BJ)": -6.4, "rev-vdW-DF2": -4.8, "RPBE": -8.7}, "spread_in_decades": 2.3}, {"celsius": 250, "log10_per_second": {"r²SCAN+rVV10": 3.0, "HSE06-D3(BJ)": 1.6, "rev-vdW-DF2": 2.6, "RPBE": 0.4}, "spread_in_decades": 1.4}, {"celsius": 600, "log10_per_second": {"r²SCAN+rVV10": 6.8, "HSE06-D3(BJ)": 5.9, "rev-vdW-DF2": 6.5, "RPBE": 5.2}, "spread_in_decades": 0.9}]}, {"of": "Backwards from the path's end over saddle 1. The molecule can desorb instead, so this doesn't rank gases by how readily they react.", "rates": [{"celsius": 25, "log10_per_second": {"r²SCAN+rVV10": -26.2, "HSE06-D3(BJ)": -26.6, "rev-vdW-DF2": -23.0, "RPBE": null}, "spread_in_decades": 3.6}, {"celsius": 250, "log10_per_second": {"r²SCAN+rVV10": -9.5, "HSE06-D3(BJ)": -9.7, "rev-vdW-DF2": -7.7, "RPBE": null}, "spread_in_decades": 2.0}, {"celsius": 600, "log10_per_second": {"r²SCAN+rVV10": -0.6, "HSE06-D3(BJ)": -0.8, "rev-vdW-DF2": 0.5, "RPBE": null}, "spread_in_decades": 1.3}]}]}, "notes": ["A separate search over sites and conformers found no product of this equation alone that lies more than 0.05 eV below this path's."], "states": {"about": "All of these are r²SCAN+rVV10's, unless a key names another method. An atom's number is its place in the cell, and a bonded neighbour is any atom within about 1.3 times the sum of the covalent radii, which at a saddle can be a mere contact. Energies count from the surface before the step, with any arriving gas far away. An imaginary wavenumber is from DFT's curvature along a direction that the optimiser's model gave, so its size is roughly a lower limit. Stiff vibrations are the harmonic ones above 1300 cm⁻¹, of the atoms around the reacting bonds alone. A slab's gap and edges are those of the whole thin slab at its k-points, surface states and underside included, so they aren't the material's own. Where a molecule has no bound empty level, its LUMO is a state of its box. The dipole is the whole cell's, and is positive where its positive end is on top. Bader's charges are from VASP's smooth valence density, in basins that critic2 found, and in tests lay up to 0.23 e from those of our DFT code (about 6% of Si's, and 10% of H's). ", "in_order": [{"state": "the surface before the step", "is": "a minimum", "lengths_Å": {"Si71–N58": 1.8}, "stiff_vibrations_per_cm": [3591], "bonded_neighbours_Å": {"N58": "Si61 1.74, Si41 1.75, Si71 1.80", "Si71": "F95 1.58, N66 1.73, N70 1.77, N58 1.80"}, "bader_charges_e": {"N58": -2.29, "Si71": 3.12}, "gap_eV": {"r²SCAN+rVV10": 4.04, "HSE06-D3(BJ)": 4.97}, "band_edges_from_the_vacuum_eV": {"r²SCAN+rVV10": {"highest_filled": -6.24, "lowest_empty": -2.2}, "HSE06-D3(BJ)": {"highest_filled": -6.93, "lowest_empty": -1.96}}, "dipole_e_Å": -0.63}, {"state": "the first arriving gas", "is": "a molecule of HF", "lengths_Å": {"F96–H97": 0.92}, "stiff_vibrations_per_cm": [4055], "bonded_neighbours_Å": {"F96": "H97 0.92", "H97": "F96 0.92"}, "bader_charges_e": {"F96": -0.77, "H97": 0.77}, "homo_lumo_gap_eV": {"r²SCAN+rVV10": 9.72, "HSE06-D3(BJ)": 10.73}}, {"state": "the second arriving gas", "is": "a molecule of H₂O", "lengths_Å": {"O98–H99": 0.96}, "stiff_vibrations_per_cm": [1629, 3778, 3882], "bonded_neighbours_Å": {"O98": "H99 0.96, H100 0.96", "H99": "O98 0.96"}, "bader_charges_e": {"O98": -1.25, "H99": 0.62}, "homo_lumo_gap_eV": {"r²SCAN+rVV10": 7.19, "HSE06-D3(BJ)": 7.95}}, {"state": "the adsorbed complex", "is": "a minimum off the path, the lowest that was found with the gas whole, which may lie at another site", "energy_eV": -1.34, "lengths_Å": {"O98–H97": 1.46, "F96–H97": 0.99, "O98–H99": 0.97, "F96–H87": 1.74, "H100–N72": 1.85}, "stiff_vibrations_per_cm": [1661, 2677, 3274, 3297, 3781], "bonded_neighbours_Å": {"N72": "H90 1.02, Si69 1.75, Si59 1.76", "H87": "N68 1.03", "F96": "H97 0.99", "H97": "F96 0.99", "O98": "H99 0.97, H100 0.99", "H99": "O98 0.97", "H100": "O98 0.99"}, "bader_charges_e": {"N72": -1.97, "H87": 0.57, "F96": -0.82, "H97": 0.76, "O98": -1.31, "H99": 0.66, "H100": 0.67, "sum over the atoms from the gas": -0.03}, "gap_eV": {"r²SCAN+rVV10": 4.06, "HSE06-D3(BJ)": 4.99}, "dipole_e_Å": -0.89}, {"state": "the path's start", "is": "a minimum", "energy_eV": -1.19, "lengths_Å": {"Si71–F96": 6.09, "O98–H97": 1.62, "N58–H99": 3.5, "F96–H97": 0.96, "O98–H99": 0.99, "Si71–N58": 1.79}}, {"state": "saddle 1", "is": "a saddle", "energy_eV": -0.38, "lengths_Å": {"Si71–F96": 2.33, "O98–H97": 1.44, "N58–H99": 3.17, "F96–H97": 1.0, "O98–H99": 0.98, "Si71–N58": 1.82}, "angles_deg": {"H97–F96–Si71": 114, "N58–Si71–F96": 86, "F96–H97–O98": 173, "H99–O98–H97": 99, "O98–H99–N58": 111, "Si71–N58–H99": 101}, "stiff_vibrations_per_cm": [1650, 2627, 3458, 3478, 3799], "bonded_neighbours_Å": {"N58": "Si61 1.73, Si41 1.76, Si71 1.82", "Si71": "F95 1.60, N66 1.77, N70 1.79, N58 1.82", "F96": "H97 1.00", "H97": "F96 1.00", "O98": "H100 0.96, H99 0.98", "H99": "O98 0.98"}, "bader_charges_e": {"N58": -2.28, "Si71": 3.11, "F96": -0.82, "H97": 0.75, "O98": -1.28, "H99": 0.66}, "gap_eV": {"r²SCAN+rVV10": 3.97, "HSE06-D3(BJ)": 4.91}, "dipole_e_Å": -0.65}, {"state": "intermediate 1", "is": "a minimum", "energy_eV": -0.62, "lengths_Å": {"Si71–F96": 1.69, "O98–H97": 0.98, "N58–H99": 3.06, "F96–H97": 1.62, "O98–H99": 1.53, "Si71–N58": 1.9}, "other_bonds_since_the_reactants": "N68–H99 formed"}, {"state": "saddle 2", "is": "a saddle", "energy_eV": -0.47, "lengths_Å": {"Si71–F96": 1.65, "O98–H97": 0.98, "N58–H99": 3.04, "F96–H97": 1.67, "O98–H99": 1.57, "Si71–N58": 2.24}, "angles_deg": {"H97–F96–Si71": 147, "N58–Si71–F96": 78, "F96–H97–O98": 167, "H99–O98–H97": 104, "O98–H99–N58": 96, "Si71–N58–H99": 110}, "stiff_vibrations_per_cm": [1337, 1554, 1658, 2443, 3307, 3542, 3799], "bonded_neighbours_Å": {"N58": "Si61 1.67, Si41 1.70, Si71 2.24", "Si71": "F95 1.61, F96 1.65, N70 1.79, N66 1.83, N58 2.24", "F96": "Si71 1.65", "H97": "O98 0.98", "O98": "H100 0.96, H97 0.98", "H99": "N68 1.08"}, "bader_charges_e": {"N58": -2.2, "Si71": 3.12, "F96": -0.86, "H97": 0.71, "O98": -1.3, "H99": 0.58}, "gap_eV": {"r²SCAN+rVV10": 3.94, "HSE06-D3(BJ)": 4.86}, "dipole_e_Å": -0.75, "other_bonds_since_the_reactants": "N68–H99 formed"}, {"state": "intermediate 2", "is": "a minimum", "energy_eV": -1.81, "lengths_Å": {"Si71–F96": 1.58, "O98–H97": 0.97, "N58–H99": 2.65, "F96–H97": 2.72, "O98–H99": 1.73, "Si71–N58": 3.91}, "stiff_vibrations_per_cm": [1586, 1649, 2874, 3371, 3598, 3800], "bonded_neighbours_Å": {"N58": "Si61 1.69, Si41 1.70, Si46 1.95", "Si71": "F95 1.58, F96 1.58, N70 1.72, N66 1.74", "F96": "Si71 1.58", "H97": "O98 0.97", "O98": "H100 0.96, H97 0.97", "H99": "N68 1.05"}, "bader_charges_e": {"N58": -2.25, "Si71": 3.19, "F96": -0.85, "H97": 0.66, "O98": -1.29, "H99": 0.56}, "gap_eV": {"r²SCAN+rVV10": 3.91, "HSE06-D3(BJ)": 4.76}, "dipole_e_Å": -0.6, "other_bonds_since_the_reactants": "Si46–N58 and N68–H99 formed"}, {"state": "saddle 3", "is": "a saddle", "energy_eV": -1.33, "lengths_Å": {"Si71–F96": 1.58, "O98–H97": 0.98, "N58–H99": 1.61, "F96–H97": 2.91, "O98–H99": 2.62, "Si71–N58": 3.41}, "angles_deg": {"H97–F96–Si71": 123, "N58–Si71–F96": 59, "F96–H97–O98": 93, "H99–O98–H97": 94, "O98–H99–N58": 111, "Si71–N58–H99": 123}, "imaginary_wavenumber_per_cm": 359, "stiff_vibrations_per_cm": [1542, 1654, 1794, 3346, 3523, 3805], "bonded_neighbours_Å": {"N58": "Si61 1.63, Si41 1.66", "Si71": "F96 1.58, F95 1.58, N70 1.73, N66 1.74", "F96": "Si71 1.58", "H97": "O98 0.98", "O98": "H100 0.96, H97 0.98", "H99": "N68 1.15"}, "bader_charges_e": {"N58": -2.17, "Si71": 3.19, "F96": -0.85, "H97": 0.66, "O98": -1.33, "H99": 0.51}, "gap_eV": {"r²SCAN+rVV10": 4.15, "HSE06-D3(BJ)": 4.97}, "dipole_e_Å": -0.78, "other_bonds_since_the_reactants": "N68–H99 formed"}, {"state": "the path's end", "is": "a minimum", "energy_eV": -2.71, "lengths_Å": {"Si71–F96": 1.58, "O98–H97": 0.98, "N58–H99": 1.02, "F96–H97": 2.83, "O98–H99": 2.2, "Si71–N58": 3.34}, "stiff_vibrations_per_cm": [1638, 3358, 3368, 3429, 3817], "bonded_neighbours_Å": {"N58": "H99 1.02, Si61 1.69, Si41 1.71", "Si71": "F95 1.58, F96 1.58, N70 1.72, N66 1.73", "F96": "Si71 1.58", "H97": "O98 0.98", "O98": "H100 0.96, H97 0.98", "H99": "N58 1.02"}, "bader_charges_e": {"N58": -2.01, "Si71": 3.19, "F96": -0.85, "H97": 0.66, "O98": -1.31, "H99": 0.48}, "gap_eV": {"r²SCAN+rVV10": 4.16, "HSE06-D3(BJ)": 5.02}, "dipole_e_Å": -0.6}, {"state": "the surface after the step", "is": "a minimum", "lengths_Å": {"Si71–F96": 1.58, "N58–H99": 1.02, "Si71–N58": 3.3}, "stiff_vibrations_per_cm": [3507, 3579], "bonded_neighbours_Å": {"N58": "H99 1.02, Si61 1.69, Si41 1.71", "Si71": "F96 1.58, F95 1.58, N70 1.72, N66 1.74", "F96": "Si71 1.58", "H99": "N58 1.02"}, "bader_charges_e": {"N58": -2.01, "Si71": 3.19, "F96": -0.84, "H99": 0.48}, "gap_eV": {"r²SCAN+rVV10": 4.18, "HSE06-D3(BJ)": 5.04}, "band_edges_from_the_vacuum_eV": {"r²SCAN+rVV10": {"highest_filled": -6.28, "lowest_empty": -2.1}, "HSE06-D3(BJ)": {"highest_filled": -6.97, "lowest_empty": -1.93}}, "dipole_e_Å": -0.65}, {"state": "the leaving gas", "is": "a molecule of H₂O", "lengths_Å": {"O98–H97": 0.96}, "stiff_vibrations_per_cm": [1629, 3780, 3883], "bonded_neighbours_Å": {"H97": "O98 0.96", "O98": "H100 0.96, H97 0.96"}, "bader_charges_e": {"H97": 0.62, "O98": -1.23}, "homo_lumo_gap_eV": {"r²SCAN+rVV10": 7.19, "HSE06-D3(BJ)": 7.95}}]}, "structures": {"about": "Positions in Å of the reacting groups and the atoms that hold them, with the vacuum along +z. The minima and saddles are r²SCAN+rVV10's. The slab is periodic in its plane, so two bonded atoms may be printed a cell apart.", "the path's start": "Si41 10.52 0.26 10.88; N58 10.47 1.36 12.25; Si61 9.42 2.75 12.23; N66 12.93 2.71 12.57; N68 7.34 0.35 12.89; N70 13.06 -0.01 13.30; Si71 12.00 1.40 13.20; F95 11.51 1.74 14.67; F96 8.76 -3.30 15.32; H97 8.72 -2.35 15.44; O98 8.98 -0.76 15.27; H99 9.83 -0.95 14.80; H100 9.20 -0.21 16.02", "saddle 1": "Si41 10.52 0.28 10.94; N58 10.45 1.39 12.30; Si61 9.42 2.78 12.22; N66 12.92 2.68 12.51; N68 7.34 0.38 12.92; N70 13.04 0.00 13.36; Si71 11.96 1.43 13.30; F95 11.63 2.29 14.61; F96 10.81 0.10 14.84; H97 9.95 0.50 15.14; O98 8.64 1.01 15.43; H99 8.24 0.94 14.54; H100 8.73 1.96 15.58", "saddle 2": "Si41 10.52 0.33 10.96; N58 10.33 1.42 12.26; Si61 9.39 2.80 12.22; N66 12.83 2.63 12.50; N68 7.19 0.35 12.92; N70 13.16 -0.08 13.39; Si71 12.12 1.36 13.61; F95 12.58 2.21 14.91; F96 10.98 0.60 14.53; H97 9.41 0.59 15.07; O98 8.44 0.69 15.20; H99 7.84 0.51 13.76; H100 8.34 1.62 15.43", "saddle 3": "Si41 10.45 0.37 10.96; N58 9.99 1.39 12.20; Si61 9.35 2.89 12.19; N66 13.02 2.65 12.63; N68 7.54 0.49 12.86; N70 13.35 -0.12 13.44; Si71 12.93 1.49 13.92; F95 14.00 1.92 15.00; F96 11.54 1.54 14.67; H97 9.78 -0.77 14.87; O98 9.02 -0.24 15.18; H99 8.62 0.88 12.84; H100 9.42 0.61 15.39", "the path's end": "Si41 10.48 0.30 10.91; N58 10.15 1.40 12.18; Si61 9.32 2.87 12.19; N66 13.05 2.66 12.63; N68 7.33 0.35 12.86; N70 13.36 -0.12 13.44; Si71 13.00 1.50 13.91; F95 14.09 1.91 14.99; F96 11.62 1.59 14.69; H97 9.99 -0.73 14.79; O98 9.31 -0.04 14.92; H99 10.02 0.92 13.07; H100 9.73 0.65 15.44"}, "run_times": ["search for the lowest product with the learned potential PET-MAD and D3(BJ), 2 runs (97 to 100 atoms): 396 to 532 s each on 16 vCPUs (AMD EPYC).", "search for the step's paths with the learned potential PET-MAD and D3(BJ) (100 atoms): 4,440 s on 16 vCPUs (AMD EPYC).", "starts for a second search with the learned potential PET-MAD and D3(BJ) (100 atoms): 445 s on 8 vCPUs (AMD EPYC).", "searches for saddles and their ends with a learned potential, and not DFT (100 atoms): 99 s on one shared H100.", "single points on a second search's paths with the learned potential PET-MAD and D3(BJ) (100 atoms): 201 s on 4 vCPUs (AMD EPYC).", "r²SCAN+rVV10 relaxation in VASP, with the learned potential PET-MAD choosing the steps, 12 runs (95 to 100 atoms): 100 to 436 s each on 32 vCPUs (AMD EPYC, Intel Xeon).", "r²SCAN+rVV10 single point in VASP, after a rough start in RPBE, 22 runs (95 to 100 atoms): 151 to 280 s each on 32 vCPUs (AMD EPYC, Intel Xeon).", "r²SCAN+rVV10 relaxation of a molecule in VASP, with the learned potential PET-MAD choosing the steps, 4 runs (2 to 3 atoms): 79 to 112 s each on 8 vCPUs (AMD EPYC).", "r²SCAN+rVV10 single point of a molecule in VASP, after a rough start in RPBE, 4 runs (2 to 3 atoms): 86 to 99 s each on 8 vCPUs (AMD EPYC).", "r²SCAN+rVV10 search for saddles and their ends in VASP, with the learned potential PET-MAD choosing the steps (100 atoms): 10,381 s on 32 vCPUs (AMD EPYC).", "first guesses at the step's saddles with the learned potential PET-MAD and D3(BJ) (97 atoms): 322 s on 16 vCPUs (AMD EPYC).", "relaxations with a learned potential, and not DFT (97 atoms): 42 s on one shared H100.", "checks of the proposed structures with the learned potential PET-MAD and D3(BJ) (97 atoms): 19 s on 8 vCPUs (AMD EPYC).", "rev-vdW-DF2 single point in VASP, after a rough start in RPBE, 12 runs (95 to 100 atoms): 113 to 172 s each on 16 vCPUs (AMD EPYC, Intel Xeon).", "RPBE single point in VASP, after a rough start in RPBE, 12 runs (95 to 100 atoms): 94 to 154 s each on 16 vCPUs (AMD EPYC, Intel Xeon).", "HSE06-D3(BJ) single point in VASP, after a rough start in RPBE, 12 runs (95 to 100 atoms): 151 to 507 s each on 32 vCPUs (AMD EPYC, Intel Xeon).", "rev-vdW-DF2 single point of a molecule in VASP, after a rough start in RPBE, 4 runs (2 to 3 atoms): 28 to 38 s each on 8 vCPUs (AMD EPYC, Intel Xeon).", "RPBE single point of a molecule in VASP, after a rough start in RPBE, 4 runs (2 to 3 atoms): 14 to 20 s each on 8 vCPUs (AMD EPYC, Intel Xeon).", "HSE06-D3(BJ) single point of a molecule in VASP, after a rough start in RPBE, 4 runs (2 to 3 atoms): 22 to 30 s each on 8 vCPUs (AMD EPYC, Intel Xeon).", "r²SCAN+rVV10 force constants by finite differences in VASP, 13 runs (95 to 100 atoms): 1,506 to 5,633 s each on 32 vCPUs (AMD EPYC, Intel Xeon).", "r²SCAN+rVV10 force constants by finite differences in VASP, 4 runs (2 to 3 atoms): 263 to 425 s each on 8 vCPUs (AMD EPYC, Intel Xeon).", "search for adsorbed complexes with the learned potential PET-MAD and D3(BJ), 4 runs (100 atoms): 514 to 619 s each on 16 vCPUs (Intel Xeon).", "r²SCAN+rVV10 search for a saddle and its ends in VASP, with the learned potential PET-MAD choosing the steps, 4 runs (100 atoms): 815 to 1,983 s each on 32 vCPUs (AMD EPYC, Intel Xeon)."]}